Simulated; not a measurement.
{"formula": "FeRu2Ir9", "space_group": "P4/mmm", "property": "Bader charges", "method": {"name": "r²SCAN, with Bader's analysis of the density", "program": "our DFT code", "known_error": "In our tests on over 100 crystals, our DFT code's and VASP's mean charges of an element differed by 0.01 e in the median, and by about 0.3 e at most, in perchlorates, where our DFT code's match a calculation with all the electrons."}, "notes": ["Sites are numbered by element in the order of the structure's list, and are given only where an element's atoms differ by 0.05 e or more.", "A Bader charge is not an oxidation state: in a salt it's usually smaller, and in an alloy it also counts how the atoms share the space.", "Our own script averages the atoms' charges, and gives any maximum of the density on a bond between two like atoms of a non-metal or metalloid to those atoms.", "Electrons between the atoms, as in an electride, count as an atom's unless the density has a maximum there.", "The values leave out spin–orbit coupling.", "The remaining notes are on the crystal's structure and ground state.", "r²SCAN puts the magnetic metals Cr, Fe and Co too low in energy beside many of their compounds, so one that has been made can seem unstable, most of all where that element is among its competing phases.", "r²SCAN can give a metal moments that are too large, or that the real one lacks, and can choose the wrong order."], "structure": {"cell": {"a": 3.818, "c": 11.484}, "sites": [["Fe", "1a", 0, 0, 0], ["Ru", "2g", 0, 0, 0.3305], ["Ir", "1c", 0.5, 0.5, 0], ["Ir", "2e", 0, 0.5, 0.5], ["Ir", "2h", 0.5, 0.5, 0.3341], ["Ir", "4i", 0, 0.5, 0.1673]], "relaxed_in": "r²SCAN", "starting_structure": "a calculated one from the Alexandria database"}, "values": {"mean_charges_e": {"Fe": 0.89, "Ru": 0.39, "Ir": -0.19}, "charges_of_unlike_sites_e": {"Ir1": -0.3, "Ir2": -0.13, "Ir3": -0.13, "Ir4": -0.22}, "mean_basin_volumes_Å3": {"Fe": 9.2, "Ru": 12.4, "Ir": 14.8}}, "ground_state": {"method": "r²SCAN", "program": "our DFT code", "energy_above_hull_meV_per_atom": 1, "magnetic_order": "antiferromagnetic"}, "run_times": {"this_property": ["Our DFT code, r²SCAN single point with Bader charges (24 atoms, 270 k-points, spin-polarised): 62 s on 16 vCPUs (AMD EPYC)."]}}